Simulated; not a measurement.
{"formula": "Mn3RuIr12", "space_group": "P4/mmm", "property": "relaxed structure and formation energy", "method": {"name": "r²SCAN", "program": "dft", "known_error": "On magnetic metals in our tests, it missed measured formation enthalpies by 0.08 eV per atom and volumes by 2% on average. Its competing phases and elements may have used any of our builds. Put on one zero, their energies agreed within 0.13 meV per atom in nine of ten, but about one magnetic run in fifty ended in another state."}, "notes": ["A learned potential took the relaxation's first steps, and DFT finished it. No distortion of lower symmetry was looked for, except any that an order of spins or orbitals brings, so the crystal may be unstable against one.", "The values with spin–orbit coupling rest on a further run, with no atom moved and the spins started along c. All the others leave it out.", "The hull is built from a list of measured and predicted phases of these elements, in the same method. Most of those were relaxed by a learned potential and then loosely by DFT, which in a few left the potential's cell as it was.", "In our tests the cohesive energies of 22 transition metals missed by 0.4 eV per atom on average, and a compound carries its elements' errors in proportion.", "The states at the Fermi level are averaged over about 0.1 eV.", "A label such as Mn1 counts that element's sites, in the structure's order.", "The formation energy is relative to antiferromagnetic δ-Mn (lower in r²SCAN than its usual form), hcp Ru and fcc Ir.", "Our list of phases has no other structure of this formula, so none was compared.", "r²SCAN can give a metal moments that are too large, or that the real one lacks, and can choose the wrong order."], "structure": {"cell": {"a": 3.817, "c": 15.336}, "sites": [["Mn", "1a", 0, 0, 0], ["Mn", "2g", 0, 0, 0.2487], ["Ru", "1b", 0, 0, 0.5], ["Ir", "1c", 0.5, 0.5, 0], ["Ir", "1d", 0.5, 0.5, 0.5], ["Ir", "2h", 0.5, 0.5, 0.2501], ["Ir", "4i", 0, 0.5, 0.125], ["Ir", "4i", 0, 0.5, 0.3763]], "relaxed_in": "r²SCAN", "before_relaxation": {"source": "a calculated one from the Alexandria database", "space_group": "P4/mmm", "cell": {"a": 3.833, "c": 15.364}, "sites": [["Mn", "1a", 0, 0, 0], ["Mn", "2g", 0, 0, 0.2466], ["Ru", "1b", 0, 0, 0.5], ["Ir", "1c", 0.5, 0.5, 0], ["Ir", "1d", 0.5, 0.5, 0.5], ["Ir", "2h", 0.5, 0.5, 0.2496], ["Ir", "4i", 0, 0.5, 0.124], ["Ir", "4i", 0, 0.5, 0.3745]]}}, "values": {"formation_energy_eV_per_atom": -0.191, "energy_above_hull_meV_per_atom": 10, "cohesive_energy_eV_per_atom": 6.53, "band_gap_eV": 0.0, "states_at_fermi_level_per_eV_per_atom": 0.8, "unenhanced_sommerfeld_coefficient_mJ_per_K2_per_mol_of_atoms": 1.88, "density_g_per_cm3": 19.12, "volume_Å3_per_atom": 13.96, "magnetic_order": "antiferromagnetic", "kind_of_order_is_decided_in_this_method": true, "net_moment_μB_per_formula_unit": 0.0, "formation_energy_with_spin_orbit_eV_per_atom": -0.197, "band_gap_with_spin_orbit_eV": 0.0, "states_at_fermi_level_with_spin_orbit_per_eV_per_atom": 0.81, "dimensions_of_bonding": 3, "is_polar": false, "nearest_neighbours_Å": {"Ir–Ir": 2.69, "Mn–Ir": 2.69, "Ru–Ir": 2.69}, "neighbours": {"Mn1 and Mn2": "12 Ir at 2.69 to 2.73 Å [cuboctahedron]", "Ru": "12 Ir (8 at 2.69 and 4 at 2.70 Å) [cuboctahedron]", "Ir1, Ir3 and Ir4": "4 Mn at 2.69 to 2.71 Å and 8 Ir at 2.70 to 2.72 Å [cuboctahedron]", "Ir2": "8 Ir at 2.69 Å and 4 Ru at 2.70 Å [cuboctahedron]", "Ir5": "2 Ru at 2.69 Å, 8 Ir (2 at 2.69, 4 at 2.70 and 2 at 2.72 Å) and 2 Mn at 2.73 Å [cuboctahedron]"}, "shortest_distances_of_other_pairs_Å": {"Mn–Mn": 3.81, "Ru–Ru": 3.82, "Mn–Ru": 3.85}, "lowest_mixture_of_other_formulas": [{"formula": "MnIr7", "space_group": "Fm-3m", "share_of_atoms": 0.667, "formation_energy_eV_per_atom": -0.144, "structure_is_from": "Alexandria"}, {"formula": "MnIr", "space_group": "P4/mmm", "share_of_atoms": 0.208, "formation_energy_eV_per_atom": -0.471, "structure_is_by_analogy": true}, {"formula": "RuIr", "space_group": "Pmma", "share_of_atoms": 0.125, "formation_energy_eV_per_atom": -0.052, "structure_is_from": "our own calculations"}], "energy_above_that_mixture_meV_per_atom": 10}, "run_times": {"relaxation_and_ground_state": ["The learned potential PET-OMat, first guess at the structure, which DFT may not use (16 atoms): 16 s on 4 vCPUs (AMD EPYC).", "r²SCAN single point, 4 runs (16 atoms, spin-polarised): from 15 s (36 k-points) to 59 s (200 k-points, light settings) on 4 vCPUs (Intel Xeon), summing to 2.1 min.", "r²SCAN single point, 13 runs (spin-polarised): from 13 s (32 atoms, 100 k-points, light settings) to 55 s (32 atoms, 484 k-points) on 16 vCPUs, summing to 5.8 min.", "r²SCAN relaxation, 3 runs (spin-polarised): from 22 s (16 atoms, 196 k-points, 5 steps) to 79 s (32 atoms, 484 k-points, 4 steps) on 16 vCPUs, summing to 2.9 min.", "r²SCAN single point with band energies (32 atoms, 484 k-points, bands at 77 k-points, spin-polarised): 88 s on 16 vCPUs (AMD EPYC).", "r²SCAN single point with density of states (32 atoms, 64 k-points, 512-point k-mesh for the density of states, spin-polarised): 41 s on 16 vCPUs (AMD EPYC).", "r²SCAN+SOC single point with density of states (32 atoms, 64 k-points, 512-point k-mesh for the density of states): 5.0 min on 16 vCPUs (Intel Xeon).", "Together these used 4.4 vCPU-hours."]}}